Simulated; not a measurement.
{"formula": "AgNbO3", "space_group": "Pbcm", "property": "relaxed structure and ground state", "method": {"name": "LDA", "program": "dft", "in_general": "The crystal is relaxed with density functional theory in a plane-wave PAW code, using LDA, the local density approximation, with spin. DFT starts from a learned potential's guess (PET-MAD or PET-OMat) where that lies near the starting structure, and from the starting structure too where the guess goes far. A few collinear magnetic orders are tried wherever a moment survives, and the relaxation keeps the starting symmetry unless such an order lowers it. All this is at 0 K, for perfectly ordered crystals, without zero-point energy, spin–orbit coupling, a Hubbard U or long-range dispersion forces.", "caveats": ["Its PAW files were made for PBE, and in tests two programs' LDA formation energies typically differed by 0.01 eV per atom, and by 0.02 in oxides."]}, "values": {"volume_Å3_per_atom": 11.6, "density_g_per_cm3": 7.12, "formation_energy_eV_per_atom": -2.104, "band_gap_eV": 1.39, "least_direct_gap_eV": 1.43, "magnetic_order": "none"}, "structure": {"cell": {"a": 5.445, "b": 5.538, "c": 15.385}, "sites": [["Ag", "4c", 0.2436, 0.25, 0], ["Ag", "4d", 0.2374, 0.2221, 0.25], ["Nb", "8e", 0.2557, 0.7262, 0.1251], ["O", "4c", 0.8233, 0.25, 0], ["O", "4d", 0.3206, 0.7788, 0.25], ["O", "8e", 0.0462, 0.0396, 0.6436], ["O", "8e", 0.4527, 0.0479, 0.1066]], "relaxed_in": "LDA", "starting_structure": "a measured one from the Crystallography Open Database", "before_relaxation": {"space_group": "Pbcm", "cell": {"a": 5.546, "b": 5.603, "c": 15.636}, "sites": [["Ag", "4c", 0.2445, 0.25, 0], ["Ag", "4d", 0.2423, 0.2274, 0.25], ["Nb", "8e", 0.2548, 0.7234, 0.125], ["O", "4c", 0.8043, 0.25, 0], ["O", "4d", 0.3022, 0.7664, 0.25], ["O", "8e", 0.0334, 0.0273, 0.6387], ["O", "8e", 0.4662, 0.0364, 0.1113]]}}, "measured": ["Measured at 292 K: a = 5.546 Å, b = 5.603 Å and c = 15.636 Å (Fábry et al., Acta Crystallographica C, 2000; COD 1100916). The relaxed volume is 4.5% smaller. In the measured cell, the relaxed fractional coordinates put every atom within 0.13 Å of its measured place."], "notes_on_the_results": {"notes": ["Relaxed AgNbO₃: space group Pbcm, 40 atoms in the primitive cell, 11.60 Å³ per atom, 7.12 g/cm³", "Neighbours: Ag1 has 9 O (3 at 2.29 and 6 at 2.72 to 2.85 Å) [3 more O at 3.15 to 3.16 Å]. Ag2 has 8 O at 2.35 to 2.68 Å [2 more O at 3.06 to 3.12 Å]. Nb has 6 O at 1.88 to 2.11 Å [NbO₆ octahedron, uneven bonds, angles 84 to 97°]. O1 and O4 have 2 Nb at 1.89 to 2.10 Å and 3 Ag (1 at 2.29 and 2 at 2.68 to 2.85 Å). O2 has 2 Nb at 1.98 Å (153° apart) and 2 Ag at 2.43 and 2.50 Å. O3 has 2 Nb at 1.88 and 2.11 Å (158° apart) and 3 Ag (1 at 2.35, 1 at 2.68 and 1 at 2.72 Å). The shortest Ag–Nb distance is 3.27 Å, Ag–Ag 3.79 Å and Nb–Nb 3.84 Å.", "Formation energy: −2.104 eV per atom, from fcc Ag (space group Fm-3m), bcc Nb (space group Im-3m) and O₂ molecules.", "Magnetism: no moments survive from a start with parallel spins.", "Band gap (LDA): 1.39 eV, indirect, from a point near k = (0.5, 0.13, 0) to a point near k = (0.5, 0.48, 0). The least direct gap is 1.43 eV, at a point near k = (0.5, 0.46, 0). Here k is in the reciprocal axes of the conventional cell."]}, "run_times": {"this_calculation": ["The learned potential PET-MAD, first guess at the structure, which DFT may not use (40 atoms): 9 s on 4 vCPUs (AMD EPYC).", "LDA single point (40 atoms, 18 k-points, spin-polarised): 24 s on 4 vCPUs (AMD EPYC).", "LDA single point (40 atoms, 100 k-points): 10 s on 16 vCPUs (AMD EPYC).", "LDA relaxation (40 atoms, 18 k-points, 8 steps): 9 s on 16 vCPUs (AMD EPYC).", "LDA single point with band energies, 3 runs (40 atoms, 18 k-points): from 12 s (bands at 34 k-points) to 21 s (bands at 49 k-points) on 16 vCPUs (AMD EPYC), summing to 49 s.", "LDA single point with band energies, 2 runs (40 atoms, 18 k-points): 19 s (bands at 5 k-points) and 22 s (bands at 8 k-points) on 4 vCPUs (AMD EPYC).", "Together these used 23 vCPU-minutes."]}}